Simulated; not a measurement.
{"formula": "PrSbO4", "space_group": "P2_1/c", "property": "relaxed structure and formation energy", "method": {"name": "r²SCAN", "program": "our DFT code", "known_error": "On compounds of trivalent lanthanides with 4f in the core in our tests, it missed measured volumes by 1.5% and five formation enthalpies by 0.1 eV per atom on average. Its competing phases and elements may have used any of our builds. Put on one zero, their energies agreed within 0.13 meV per atom in nine of ten, but about one magnetic run in fifty ended in another state."}, "notes": ["A learned potential took the relaxation's first steps, and DFT finished it. No distortion of lower symmetry was looked for, except any that an order of spins or orbitals brings, so the crystal may be unstable against one.", "The values with spin–orbit coupling rest on a further run, with no atom moved. All the others leave it out.", "The hull is built from a list of measured and predicted phases of these elements, in the same method. Most of those were relaxed by a learned potential and then loosely by DFT, which in a few left the potential's cell as it was.", "A label such as O1 counts that element's sites, in the structure's order.", "The formation energy is relative to double hcp Pr, rhombohedral Sb and O₂ molecules.", "The relaxed crystal is itself among the listed phases, one from the Materials Project.", "Pr is calculated as trivalent, with its 4f electrons held in the core, so their moment and levels are left out. Its PAW file is pslibrary's, regenerated with an added f projector that was set by agreement with VASP.", "Holding 4f in the core leaves false steps in formation energy from one lanthanide to the next. In our tests against measurement, and relative to La₂O₃, the sesquioxides in plain r²SCAN are bound too weakly by 0.4 eV for each Pr, 0.25 for Nd and 0.1 for Sm, and too strongly by up to 0.1 for Tb to Er and 0.2 for Tm. Gd's and Lu's, with 4f in the valence, are 0.15 and 0.2 too weak on that scale. The steps are smaller in alloys. The energy above the hull mostly cancels these steps. A frozen 4f shell overstates the lanthanides' contraction. In our r²SCAN tests against measured cells, insulators' volumes were typically 2% too large with Pr or Nd and 1 to 2% too small with Dy to Tm, against 0.5% too large with Y, La or Lu. Pr's filled 4f level can really lie above the anions' bands, and narrow the gap greatly. Pr₂O₃'s measured optical gap is 3.9 eV (quoted by Boust et al., arXiv:2110.00400), while in our test HSE06 gave 5.3 with Pr's 4f shell frozen.", "The gap in r²SCAN is usually too narrow, unless a real 4f level lies inside it.", "Its values with spin–orbit coupling are our DFT code's without it, plus the changes that VASP finds in r²SCAN, since our DFT code can't add it with our PAW files that hold 4f electrons in the core."], "values": {"formation_energy_eV_per_atom": -2.529, "energy_above_hull_meV_per_atom": 0, "band_gap_eV": 3.07, "gap_is_direct": false, "least_direct_gap_eV": 3.12, "density_g_per_cm3": 6.68, "volume_Å3_per_atom": 13.54, "magnetic_order_without_4f_moments": "none", "formation_energy_with_spin_orbit_eV_per_atom": -2.519, "band_gap_with_spin_orbit_eV": 3.07, "least_direct_gap_with_spin_orbit_eV": 3.11, "dimensions_of_bonding": 3, "is_polar": false, "nearest_neighbours_Å": {"Sb–O": 1.94, "Pr–O": 2.35}, "neighbours": {"Pr": "8 O at 2.35 to 2.89 Å [1 more O at 3.49 Å]", "Sb": "6 O at 1.94 to 2.03 Å [SbO₆ octahedron, angles 78 to 99°]", "O1": "1 Sb at 2.00 Å and 3 Pr (1 at 2.37, 1 at 2.40 and 1 at 2.57 Å)", "O2": "1 Sb at 1.94 Å and 3 Pr (1 at 2.35, 1 at 2.47 and 1 at 2.89 Å)", "O3": "2 Sb at 2.01 and 2.03 Å (147° apart) and 1 Pr at 2.48 Å", "O4": "2 Sb at 1.98 and 2.03 Å (138° apart) and 1 Pr at 2.72 Å"}, "shortest_distances_of_other_pairs_Å": {"Pr–Sb": 3.55, "Sb–Sb": 3.74, "Pr–Pr": 3.87}, "lowest_mixture_of_other_formulas": [{"formula": "PrSb3O9", "space_group": "Cmcm", "share_of_atoms": 0.542, "formation_energy_eV_per_atom": -1.979, "structure_is_by_analogy": true}, {"formula": "Pr3SbO7", "space_group": "Cmcm", "share_of_atoms": 0.458, "formation_energy_eV_per_atom": -3.061, "structure_is_from": "the Materials Project"}], "energy_above_that_mixture_meV_per_atom": -54}, "structure": {"cell": {"a": 7.696, "b": 5.564, "c": 7.724, "beta": 100.81}, "sites": [["Pr", "4e", 0.1532, 0.2262, 0.4014], ["Sb", "4e", 0.3361, 0.7322, 0.1999], ["O", "4e", 0.1212, 0.5246, 0.1735], ["O", "4e", 0.1721, 0.5052, 0.6321], ["O", "4e", 0.333, 0.6472, 0.9467], ["O", "4e", 0.4412, 0.0872, 0.7936]], "relaxed_in": "r²SCAN", "before_relaxation": {"source": "a calculated one from the Materials Project", "space_group": "P2_1/c", "cell": {"a": 7.69, "b": 5.556, "c": 7.71, "beta": 100.75}, "sites": [["Pr", "4e", 0.1525, 0.2266, 0.401], ["Sb", "4e", 0.3362, 0.7322, 0.1996], ["O", "4e", 0.1212, 0.5243, 0.1731], ["O", "4e", 0.1716, 0.505, 0.6315], ["O", "4e", 0.3333, 0.6459, 0.9463], ["O", "4e", 0.4409, 0.0871, 0.7945]]}}, "notes_on_the_results": {"notes": ["Through its 8 O, Pr shares edges with 6 Pr and 4 Sb, and corners with 2 Sb. Through its 6 O, Sb shares edges with 4 Pr, and corners with 2 Pr and 4 Sb (Sb–O–Sb 138 to 147°).", "Only estimates put some other structures of this formula higher, so one may still be lower. They rest partly on a stored DFT result in our DFT code's r²SCAN+rVV10, shifted by a fit to the scale of our DFT code's r²SCAN, and partly on a structure that a learned potential relaxed, and DFT didn't. Of those with another symmetry than this one, the nearest is in space group I4_1/a, and is estimated to lie about 55 meV per atom higher.", "No moments survive from a start with parallel spins.", "The band gap is indirect, from a point near k = (0.19, 0, −0.28) to Γ. At their nearest, the two edges' k-points lie 0.26 Å⁻¹ apart. The least direct gap lies at Γ. Here k is in the reciprocal axes of the conventional cell.", "In VASP's r²SCAN, the gap with spin–orbit coupling is 3.05 eV, against 3.06 eV without it."]}, "run_times": {"relaxation_and_ground_state": ["The learned potential PET-OMat, first guess at the structure, which DFT may not use (24 atoms): 10 s on 4 vCPUs (AMD EPYC).", "Our DFT code, r²SCAN single point (24 atoms, 32 k-points, spin-polarised): 29 s on 4 vCPUs (AMD EPYC).", "Our DFT code, r²SCAN single point (24 atoms, 120 k-points): 13 s on 16 vCPUs (AMD EPYC).", "Our DFT code, r²SCAN relaxation (24 atoms, 32 k-points, 6 steps): 16 s on 16 vCPUs (AMD EPYC).", "Our DFT code, r²SCAN single point with band energies (24 atoms, 32 k-points, bands at 92 k-points): 15 s on 16 vCPUs (AMD EPYC).", "Our DFT code, r²SCAN single point with band energies, 2 runs (24 atoms, 32 k-points): 20 s (bands at 11 k-points) and 22 s (bands at 16 k-points) on 4 vCPUs (AMD EPYC)."]}}